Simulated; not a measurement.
{"formula": "BaHgSe2", "space_group": "Pmc2_1", "property": "relaxed structure and ground state", "method": {"name": "RPBE", "program": "dft", "in_general": "The crystal is relaxed with density functional theory in a plane-wave PAW code, using RPBE, a GGA functional, with spin. DFT starts from a learned potential's guess (PET-MAD or PET-OMat) where that lies near the starting structure, and from the starting structure too where the guess goes far. A few collinear magnetic orders are tried wherever a moment survives, and the relaxation keeps the starting symmetry unless such an order lowers it. All this is at 0 K, for perfectly ordered crystals, without zero-point energy, spin–orbit coupling, a Hubbard U or long-range dispersion forces."}, "values": {"volume_Å3_per_atom": 34.3, "density_g_per_cm3": 6.0, "formation_energy_eV_per_atom": -1.07, "band_gap_eV": 1.02, "least_direct_gap_eV": 1.04, "magnetic_order": "none"}, "structure": {"cell": {"a": 4.505, "b": 15.474, "c": 7.873}, "sites": [["Ba", "2a", 0, 0.0999, 0], ["Ba", "2a", 0, 0.3886, 0.3318], ["Hg", "2b", 0.5, 0.1428, 0.5047], ["Hg", "2b", 0.5, 0.3546, 0.8476], ["Se", "2a", 0, 0.2218, 0.6169], ["Se", "2b", 0.5, 0.0177, 0.278], ["Se", "2b", 0.5, 0.2626, 0.1101], ["Se", "2b", 0.5, 0.4692, 0.6213]], "relaxed_in": "RPBE", "starting_structure": "a measured one from the Crystallography Open Database", "before_relaxation": {"space_group": "Pmc2_1", "cell": {"a": 4.358, "b": 14.881, "c": 7.59}, "sites": [["Ba", "2a", 0, 0.1017, 0], ["Ba", "2a", 0, 0.3917, 0.322], ["Hg", "2b", 0.5, 0.1423, 0.5058], ["Hg", "2b", 0.5, 0.3504, 0.8371], ["Se", "2a", 0, 0.2247, 0.6183], ["Se", "2b", 0.5, 0.0166, 0.2766], ["Se", "2b", 0.5, 0.2608, 0.1106], ["Se", "2b", 0.5, 0.4703, 0.612]]}}, "measured": ["Measured at 153 K: a = 4.358 Å, b = 14.881 Å and c = 7.590 Å (Li et al., Journal of the American Chemical Society, 2016; COD 4125072). The relaxed volume is 11.5% larger. In the measured cell, the relaxed fractional coordinates put every atom within 0.09 Å of its measured place."], "notes_on_the_results": {"notes": ["Relaxed BaHgSe₂: space group Pmc2_1, 16 atoms in the primitive cell, 34.30 Å³ per atom, 6.00 g/cm³", "Neighbours: Ba1 has 7 Se at 3.38 to 3.56 Å. Ba2 has 7 Se at 3.42 to 3.56 Å. Hg1 has 4 Se (1 at 2.63, 2 at 2.71 and 1 at 3.29 Å) [HgSe₃ trigonal plane; 1 more Se at 3.62 Å]. Hg2 has 2 Se at 2.51 Å (170° apart) [3 more Se at 3.48 to 3.55 Å]. Se1 has 2 Hg at 2.71 Å (112° apart) and 2 Ba at 3.42 and 3.56 Å. Se2 has 2 Hg at 2.63 and 3.29 Å and 4 Ba (2 at 3.38 and 2 at 3.39 Å). Se3 and Se4 have 1 Hg at 2.51 Å and 4 Ba at 3.44 to 3.56 Å.", "Formation energy: −1.070 eV per atom, from bcc Ba (space group Im-3m), fcc Hg (space group Fm-3m, not its usual form) and trigonal Se (space group P3_121).", "Magnetism: no moments survive from a start with parallel spins.", "Band gap (RPBE): 1.02 eV, indirect, from a point near k = (0.06, 0, 0) to the zone-boundary point k = (0, 0.5, 0). At their nearest, the two edges' k-points lie 0.22 Å⁻¹ apart. The least direct gap is 1.04 eV, at the zone-boundary point k = (0, 0.5, 0). Here k is in the reciprocal axes of the conventional cell."]}, "run_times": {"this_calculation": ["RPBE single point, 2 runs (16 atoms): 34 s (80 k-points) and 56 s (24 k-points, spin-polarised) on 4 vCPUs.", "RPBE relaxation (16 atoms, 24 k-points, 8 steps): 46 s on 4 vCPUs (AMD EPYC).", "RPBE single point with band energies, 3 runs (16 atoms, 16 k-points): from 38 s (bands at 30 k-points) to 46 s (bands at 8 k-points) on 4 vCPUs, summing to 2.1 min.", "Together these used 17 vCPU-minutes."]}}